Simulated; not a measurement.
{"property": "formation energy and charge levels of a defect in a 2D semiconductor or insulator", "host": "monolayer h-BN (honeycomb)", "formula": "BN", "defect": "Ga on a site of B beside an adatom of H", "symbol": "Ga_B–H_ad", "series": ["Atoms on a site of B, beside an adatom of H, in monolayer h-BN, with what is put in changing", "Monolayers with Ga on the site of a cation beside H as an adatom, with the host changing"], "method": "Plane-wave PAW DFT in our DFT code, on a free-standing monolayer that repeats only in its plane, with no symmetry and no vibrations. r²SCAN+rVV10 made 89 rough relaxations in a cell of 50 sites at one k-point, from different sites, remade bonds, random moves and net spins, and from the lowest neutral shapes among 120 relaxations in the learned potential PET-MAD and in another. r²SCAN+rVV10 relaxed the lowest few at each charge in the main cell of 162 sites at Γ, and HSE06, which has no dispersion here, relaxed the lowest few of those, and each charge's shape at the next. r²SCAN+rVV10 also tried HSE06's lowest. rev-vdW-DF2 relaxed only r²SCAN+rVV10's lowest, or failing that HSE06's. Each of these three functionals has its own lattice, which is held. Forces were brought under 0.025 eV/Å. The charges from −2 to +2 were tried. The screened hybrid is a single point on HSE06's structure. It is r²SCAN with a share of exact exchange that follows the sheet's calculated screening, from 18% at short range to 100% at long range. Spin–orbit coupling is only in the values that name it, which are single points with any moment along the normal. Each listed charge's lowest state in the main cell was tested by our DFT code's search for lower electronic states. A charged cell is corrected to a lone defect by our own form of the dielectric-slab correction (after Komsa and others, Phys. Rev. X 4, 031044), with r²SCAN+rVV10's static polarisabilities and the far atoms' potentials.", "lab_check_and_known_error": "This kind missed its lab check for levels, sites and ionisation energies, and passed it for the type of doping. The levels were measured by tunnelling in Mo and W dichalcogenides on substrates, while these sheets are free, and are themselves uncertain by 0.1 to 0.35 eV. With spin–orbit shifts added, HSE06's one-electron levels missed 21 measured depths by 0.30 eV on average (14% of the gap, against a mark of 10%), mostly by being shallower, and ordered 87% of clearly different pairs rightly. Its charge transition levels missed 12 by 0.29 eV (15%), the screened hybrid's by 0.27 (14%), and both ordered only 55% rightly. HSE06 had the measured type of doping in 24 of 26 cases, and the site, shape or spin in 10 of 14, some of them measured on thicker crystals, and two hosts' ionisation energies missed by 3% on average. Before doubtful measurements were set aside those were 25 of 29, 10 of 15 and, for three hosts, 6%. No formation energy was checked against a measurement. In r²SCAN+rVV10, and mostly in Mo and W dichalcogenides, a cell about twice as large moved formation energies and levels by 0.02 eV on average (under 1% of the mean energy or gap), though a shallow carrier's can move by 0.2. In that functional VASP repeated 49 formation energies to 0.02 eV on average (0.7% of their mean size), and 99 levels to under 0.01 eV (0.3% of the gap). In 59 cases from across this kind, a search with three times the starts found an HSE06 state that was over 0.1 eV lower (4% of a typical gap) at 10 of 195 charges, by up to 0.85 eV, though at none in a Mo or W dichalcogenide.", "definitions": "A defect counts as named while its guests stay near their sites and no other atom leaves its own by most of a bond. Other defects of the same atoms, such as swaps, weren't searched in full. Charge transition levels are thermodynamic, between the lowest shapes and spins found at each charge, and include the weakly screened energy of charging a sheet in vacuum. Of the band gaps, only the screened hybrid's and G₀W₀'s have that energy too, so a level just beyond another method's edge (a negative depth) can be inside a free sheet's gap. The screened hybrid's depths can be a few tenths of an eV too large, as its gap is mostly wider than G₀W₀'s and lacks spin–orbit coupling. A substrate or a dielectric would narrow the gap, and make donors and acceptors shallower. A carrier spreads over the cell if its mean weight on the outer half of the atoms is over 60% of that on all. A charge that is only such a carrier isn't counted, and a method that doesn't hold a charge has no value for its levels. A defect that is positive at mid-gap acts as a donor, and one that is negative as an acceptor, while a neutral one may still be a deep trap. There two charges are given where a level lies within 0.1 eV, and a neutral defect's spread carrier counts as given up. The screening length is 2π times the in-plane polarisability. One-electron levels are Kohn–Sham eigenvalues above that method's valence band, aligned by the far atoms with no charge correction. They're among the ten bands on either side of the last filled one, less those that spread over the cell. Without spin or spin–orbit coupling each holds two electrons. HSE06's solid reservoirs have r²SCAN+rVV10's cells, which are scaled to its own minimum unless they hold layers, chains or molecules. In a limit that is rich in one of the host's elements, the monolayer sets the other's, and no further compound is considered. A method in which the monolayer is unstable against its elements has no such limits. Heights count from the bent sheet, and nearest atoms are in Å from the defect's middle, with z along the normal. Moments are Hirshfeld's. A small v is a vacancy.", "notes": ["The bottom of this sheet's conduction band is a weakly bound state near the vacuum level, so depths from it are less sure.", "Ga_B–H_ad(+1) bends or strains the whole cell, so its energy depends on the cell's size.", "Ga_B–H_ad(-1) bends or strains the whole cell, so its energy depends on the cell's size.", "At the charge +2, r²SCAN+rVV10 didn't hold a further hole at the defect.", "At the charge -2, r²SCAN+rVV10 didn't hold a further electron at the defect."], "host_values": {"lattice_constants_Å": {"HSE06": [2.495], "r²SCAN+rVV10": [2.499], "rev-vdW-DF2": [2.509]}, "bonds_in_HSE06_Å": {"B–N": [1.44]}, "band_gap_eV": {"HSE06": 5.67, "screened hybrid": 7.72, "r²SCAN+rVV10": 5.21, "rev-vdW-DF2": 4.36, "r²SCAN+rVV10 with spin–orbit coupling": 5.21, "G₀W₀ from r²SCAN, on HSE06's structure": 7.34}, "valence_band_from_the_vacuum_eV": {"HSE06": -6.57, "screened hybrid": -7.85, "r²SCAN+rVV10": -6.04, "rev-vdW-DF2": -5.97, "r²SCAN+rVV10 with spin–orbit coupling": -6.04}, "static_screening_length_in_r²SCAN+rVV10_Å": 8.6, "formation_energy_eV_per_formula_unit": {"HSE06": -2.67, "r²SCAN+rVV10": -2.69, "rev-vdW-DF2": -2.55}}, "formation_energy_when_neutral_eV": {"caution": "Some of these results are doubtful; see the notes after them.", "from solid Ga (Cmce), H₂ gas and α-B": {"HSE06": 4.73, "r²SCAN+rVV10": 4.61, "rev-vdW-DF2": 4.63}, "on the two limits": "They are lower bounds, since a guest's own compounds with the host's elements may form first, which can raise them by several eV.", "B-rich, with Ga from solid Ga (Cmce) and H from H₂ gas": {"HSE06": 4.73, "r²SCAN+rVV10": 4.61, "rev-vdW-DF2": 4.63}, "N-rich, with Ga from solid Ga (Cmce) and H from H₂ gas": {"HSE06": 2.06, "r²SCAN+rVV10": 1.93, "rev-vdW-DF2": 2.08}, "notes_on_the_results": {"caution": ["The defect bends or strains the whole cell, so its energies depend on the cell's size, and a substrate would change them."]}}, "energy_to_part_it_into_its_two_neutral_defects_eV": {"HSE06": 1.85, "r²SCAN+rVV10": 1.93, "rev-vdW-DF2": 1.98}, "charge_with_the_Fermi_level_at_mid_gap": {"HSE06": "-1", "screened hybrid": "0 or -1", "r²SCAN+rVV10": "-1", "rev-vdW-DF2": "-1"}, "charges_stable_within_the_gap": {"HSE06": [1, 0, -1], "screened hybrid": [1, 0, -1]}, "charge_transition_levels": [{"transition": "(+1/0)", "from_the_vacuum_eV": {"HSE06": -5.47, "screened hybrid": -5.64, "r²SCAN+rVV10": -5.58, "rev-vdW-DF2": -5.69, "r²SCAN+rVV10 with spin–orbit coupling": -5.58}, "above_the_valence_band_eV": {"HSE06": 1.09, "screened hybrid": 2.2, "r²SCAN+rVV10": 0.46, "rev-vdW-DF2": 0.28, "r²SCAN+rVV10 with spin–orbit coupling": 0.47}, "below_the_conduction_band_eV": {"HSE06": 4.57, "screened hybrid": 5.52, "r²SCAN+rVV10": 4.74, "rev-vdW-DF2": 4.08, "r²SCAN+rVV10 with spin–orbit coupling": 4.74}}, {"transition": "(0/-1)", "from_the_vacuum_eV": {"HSE06": -3.96, "screened hybrid": -3.98, "r²SCAN+rVV10": -3.99, "rev-vdW-DF2": -4.15, "r²SCAN+rVV10 with spin–orbit coupling": -3.99}, "above_the_valence_band_eV": {"HSE06": 2.61, "screened hybrid": 3.86, "r²SCAN+rVV10": 2.05, "rev-vdW-DF2": 1.82, "r²SCAN+rVV10 with spin–orbit coupling": 2.05}, "below_the_conduction_band_eV": {"HSE06": 3.06, "screened hybrid": 3.86, "r²SCAN+rVV10": 3.15, "rev-vdW-DF2": 2.54, "r²SCAN+rVV10 with spin–orbit coupling": 3.15}}], "agreement_of_the_methods": "HSE06, r²SCAN+rVV10 and rev-vdW-DF2 agree on the sign of the formation energy from the elements, and span 0.12 eV, or 3% of the largest. HSE06, screened hybrid, r²SCAN+rVV10 and rev-vdW-DF2 agree on its charge at mid-gap, though a level lies close to there. From the vacuum, the 4 functionals' (+1/0) levels span 0.22 eV, or 4% of HSE06's gap. From the vacuum, the 4 functionals' (0/-1) levels span 0.19 eV, or 3% of HSE06's gap.", "states": [{"charge": 1, "method": "HSE06", "net_spin_μB": 0, "structure": "One Ga lies 0.66 Å along the normal and 0.06 Å sideways from a site of B, with 3 N at 1.75 (×2) and 1.85 Å. One H lies 1.60 Å from the sheet's middle plane, leaning from its nearest atom, with 1 N at 1.02 Å. The sheet bends by 1.0 Å across the cell. The Ga and the H are 2.44 Å apart.", "Bader_charges_e": ["Ga +1.69", "H +0.43"], "one_electron_levels_in_the_gap_eV": {"HSE06": ["3.62: empty, 53% on Ga, 26% on N, 12% on H, 10% on B", "4.37: empty, 56% on B, 25% on N, 16% on H", "5.24: empty, 68% on B, 25% on N, 7% on H", "5.29: empty, 43% on B, 30% on N, 22% on H, 5% on Ga"], "r²SCAN+rVV10 with spin–orbit coupling": ["2.90 (×2): empty", "3.66 (×2): empty", "4.49 (×2): empty", "4.72 (×2): empty", "5.04 (×4): empty", "5.15 (×2): empty"]}, "charge_correction_eV": 0.95, "nearest_atoms": ["Ga 0.68 0.39 1.65", "H -1.31 -0.76 2.47", "N -0.92 -0.53 1.55", "N 0.63 2.09 1.21", "N 2.12 -0.50 1.19", "B -2.01 0.38 0.92", "B -0.68 -1.93 0.92", "B 3.23 0.35 0.81", "B 1.91 2.62 0.82", "N -3.16 -0.36 0.57", "N -1.89 -2.56 0.56", "B -0.64 2.63 0.85", "B 1.96 -1.87 0.84", "B -3.15 -1.82 0.47", "N 3.13 1.81 0.76", "N 0.62 -2.53 0.79"], "next_states_found": [{"higher_by_eV": {"HSE06": 0.16}, "net_spin_μB": 0, "structure": "One Ga lies 0.72 Å along the normal from a site of B, with 3 N at 1.75 (×2) and 1.91 Å. One H lies 1.12 Å along the normal and 0.95 Å sideways from a site of B, with 1 N at 1.02 Å. The sheet bends by 0.8 Å across the cell. The Ga and the H are 2.23 Å apart."}]}, {"charge": 0, "method": "HSE06", "net_spin_μB": 1, "structure": "One Ga lies 1.28 Å along the normal and 0.13 Å sideways from a site of B, with 3 N at 1.87 (×2) and 2.16 Å. One H lies 0.80 Å along the normal and 0.62 Å sideways from a site of B, with 1 N at 1.01 Å. The sheet bends by 0.7 Å across the cell. The Ga and the H are 2.22 Å apart.", "largest_moments_μB": ["Ga 0.71", "N 0.07", "N 0.07"], "Bader_charges_e": ["Ga +1.16", "H +0.43"], "one_electron_levels_in_the_gap_eV": {"HSE06": ["1.10: up, filled, 61% on Ga, 30% on N, 8% on B", "3.47: down, empty, 67% on Ga, 22% on N, 9% on B"], "r²SCAN+rVV10 with spin–orbit coupling": ["0.09 (×2): filled", "0.89: filled", "2.73: empty", "5.12: empty", "5.20: empty"]}, "nearest_atoms": ["Ga -0.11 0.06 1.74", "H 0.33 -0.18 -0.42", "N 1.09 -0.63 0.08", "N -1.59 -0.72 0.89", "N -0.17 1.73 0.90", "B 1.03 -2.08 0.16", "B 2.32 0.15 0.17", "B -1.51 -2.07 0.46", "B 1.03 2.35 0.48", "B -2.74 0.09 0.66", "B -1.45 2.33 0.67", "N 2.28 1.58 0.28", "N -0.23 -2.76 0.26", "N -2.70 1.56 0.67"], "next_states_found": [{"higher_by_eV": {"HSE06": 0.62}, "net_spin_μB": 1, "structure": "One Ga lies 1.21 Å along the normal and 0.15 Å sideways from a site of B, with 3 N at 1.87 (×2) and 2.00 Å. One H lies 1.55 Å from the sheet's middle plane, leaning from its nearest atom, with 1 N at 1.02 Å. The sheet bends by 1.0 Å across the cell. The Ga and the H are 2.43 Å apart."}, {"higher_by_eV": {"HSE06": 0.98}, "net_spin_μB": 1, "structure": "One Ga lies 1.25 Å along the normal from a site of B, with 1 H at 1.54 Å and 3 N at 1.88 (×2) and 1.97 Å. One H lies 2.79 Å from the sheet's middle plane, in line with a site of B along the normal, with 1 Ga at 1.54 Å. The sheet bends by 0.8 Å across the cell. The Ga and the H are 1.55 Å apart."}]}, {"charge": -1, "method": "HSE06", "net_spin_μB": 0, "structure": "One Ga lies 1.16 Å along the normal from a site of B, with 1 H at 1.56 Å and 3 N at 1.88 Å. One H lies 2.72 Å from the sheet's middle plane, in line with a site of B along the normal, with 1 Ga at 1.56 Å. The sheet bends by 1.0 Å across the cell. The Ga and the H are 1.57 Å apart.", "Bader_charges_e": ["Ga +1.60", "H -0.44"], "one_electron_levels_in_the_gap_eV": {"HSE06": ["0.10 (×2): filled, 85% on N, 13% on B", "0.82 (×3): filled, 78% on N, 15% on B"], "r²SCAN+rVV10 with spin–orbit coupling": ["0.13 (×4): filled", "0.82 (×2): filled", "0.88 (×4): filled"]}, "charge_correction_eV": 0.93, "nearest_atoms": ["Ga 0.00 0.00 -2.04", "H 0.00 0.00 -3.61", "N 0.00 1.65 -1.15", "N 1.43 -0.83 -1.15", "N -1.43 -0.83 -1.15", "B 1.29 -2.18 -0.78", "B 2.53 -0.03 -0.78", "B -1.24 2.21 -0.79", "B 1.24 2.21 -0.78", "B -1.30 -2.18 -0.78", "B -2.54 -0.03 -0.79", "N 2.50 1.45 -0.74", "N 0.00 -2.89 -0.74", "N -2.51 1.45 -0.74"], "next_states_found": [{"higher_by_eV": {"HSE06": 1.01}, "net_spin_μB": 0, "structure": "One Ga lies 1.73 Å along the normal and 0.06 Å sideways from a site of B, with 2 N at 2.04 Å. From it, that site's other neighbours are 1 N at 2.70 Å. One H lies 0.51 Å along the normal and 0.51 Å sideways from a site of B, with 1 N at 1.01 Å. The sheet bends by 0.5 Å across the cell. The Ga and the H are 2.37 Å apart."}]}], "lowest_neutral_shapes_of_the_search": [{"method": "r²SCAN+rVV10, roughly, in the small cell", "above_the_lowest_eV": 0.0, "net_spin_μB": 1, "structure": "One Ga lies 1.26 Å along the normal and 0.16 Å sideways from a site of B, with 3 N at 1.87 (×2) and 2.16 Å. One H lies 0.83 Å along the normal and 0.62 Å sideways from a site of B, with 1 N at 1.01 Å. The sheet bends by 0.4 Å across the cell. The Ga and the H are 2.23 Å apart."}, {"method": "r²SCAN+rVV10, roughly, in the small cell", "above_the_lowest_eV": 0.67, "net_spin_μB": 1, "structure": "One Ga lies 1.22 Å along the normal and 0.14 Å sideways from a site of B, with 3 N at 1.87 (×2) and 1.99 Å. One H lies 1.54 Å from the sheet's middle plane, leaning from its nearest atom, with 1 N at 1.03 Å. The sheet bends by 0.6 Å across the cell. The Ga and the H are 2.43 Å apart."}, {"method": "r²SCAN+rVV10, roughly, in the small cell", "above_the_lowest_eV": 0.75, "net_spin_μB": 1, "structure": "One Ga lies 1.24 Å along the normal from a site of B, with 1 H at 1.53 Å and 3 N at 1.87 and 1.91 (×2) Å. One H lies 2.77 Å from the sheet's middle plane, in line with a site of B along the normal, with 1 Ga at 1.53 Å. The sheet bends by 0.5 Å across the cell. The Ga and the H are 1.53 Å apart."}, {"method": "r²SCAN+rVV10, roughly, in the small cell", "above_the_lowest_eV": 1.97, "net_spin_μB": 1, "structure": "One Ga lies 0.61 Å along the normal from a site of B, with 3 N at 1.77 Å. One H lies 2.01 Å along the normal from a site of B, with 1 Ga at 2.62 Å. No covalent bond's length joins the H to the sheet. The sheet bends by 0.7 Å across the cell. The Ga and the H are 2.62 Å apart."}], "run_times": ["r²SCAN+rVV10 single point in our DFT code (50 atoms): 9 s on 4 vCPUs (AMD EPYC).", "r²SCAN+rVV10 rough relaxations of the search, up to eight in turn, in our DFT code, 15 runs (51 atoms): 26 to 1,870 s each on 4 vCPUs (AMD EPYC 9755).", "relaxations with a learned potential, and not DFT (51 atoms): 3 s on one shared H100.", "relaxations with the learned potential PET-MAD, and not DFT (51 atoms): 126 s on 16 vCPUs (AMD EPYC).", "r²SCAN+rVV10 single point in our DFT code, 5 runs (162 to 163 atoms): 28 to 117 s each on 16 vCPUs (AMD EPYC, AMD EPYC 9755, Intel Xeon 6975P-C).", "r²SCAN+rVV10 relaxation in our DFT code, 8 runs (163 atoms): 122 to 1,420 s each on 16 vCPUs (AMD EPYC 9755, Intel Xeon 6975P-C, Intel Xeon Platinum 8488C).", "HSE06 single point in our DFT code (162 atoms): 16 s on one H200.", "HSE06 relaxation in our DFT code, 8 runs (163 atoms): 13 to 33 s each on one H100.", "HSE06 search for a lower electronic state in our DFT code, 3 runs (163 atoms): 28 to 33 s each on one H100.", "r²SCAN+rVV10 search for a lower electronic state in our DFT code, 3 runs (163 atoms): 141 to 208 s each on 16 vCPUs (AMD EPYC 9755, Intel Xeon 6975P-C).", "screened hybrid single point in our DFT code (162 atoms): 33 s on one H200.", "screened hybrid single point with a search for a lower electronic state in our DFT code, 3 runs (163 atoms): 40 to 83 s each on one H100.", "rev-vdW-DF2 single point in our DFT code (162 atoms): 27 s on 16 vCPUs (AMD EPYC).", "rev-vdW-DF2 relaxation with a search for a lower electronic state in our DFT code, 3 runs (163 atoms): 104 to 479 s each on 16 vCPUs (AMD EPYC 9755, Intel Xeon 6975P-C).", "r²SCAN+rVV10 spin–orbit single point in our DFT code (162 atoms): 14 s on one H200.", "r²SCAN+rVV10 spin–orbit single point with a search for a lower electronic state in our DFT code, 3 runs (163 atoms): 12 to 28 s each on one H100."]}